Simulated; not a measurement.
{"formula": "Ta7Ir6", "space_group": "R-3m", "property": "Mössbauer parameters", "of": {"nucleus": "193Ir"}, "method": {"name": "r²SCAN", "program": "dft", "known_error": "These runs use's own PAW data, which differ from the ground state's."}, "notes": ["Spin–orbit coupling is left out, which can move the gradients at and beside Ta and Ir. In our tests it moved some heavy elements' by next to nothing, and Bi's in Bi₂Se₃ by over half."], "caution": "The crystal's structure or ground state is in some doubt; see the notes after the results.", "structure": {"cell": {"a": 5.255, "c": 26.746}, "sites": [["Ta", "3a", 0, 0, 0], ["Ta", "6c", 0, 0, 0.1661], ["Ta", "6c", 0, 0, 0.3462], ["Ta", "6c", 0, 0, 0.4506], ["Ir", "18h", 0.1641, 0.8359, 0.7459]], "relaxed_in": "r²SCAN", "starting_structure": "a guess, made by putting other elements into another crystal's structure, and relaxing or resizing it with learned potentials"}, "values": {"sites": {"Ir": {"isomer_shift_mm_per_s": 1.23, "quadrupole_splitting_mm_per_s": -2.84, "Vzz_1e21_V_per_m2": -18.3, "asymmetry": 0.2, "Vzz_axis": "at right angles to c"}}}, "ground_state": {"method": "r²SCAN", "program": "dft", "energy_above_hull_meV_per_atom": 60, "magnetic_order": "none"}, "notes_on_the_results": {"notes": ["The parameters are for atoms at rest. Velocities are for the γ ray of 73 keV. The splitting has the sign of eQVzz, for the ground level's tabulated quadrupole moment Q of +751 mb (Stone, IAEA, INDC(NDS)-0833, 2021).", "By Löwdin's projections in the DFT code, Ir's d orbitals hold 7.88 electrons, and dxy + dx²−y² − (dxz + dyz)/2 − dz² is +0.07, with z along the axis of Vzz. These counts move charge from anions to cations, so they compare only between sites with like neighbours, and to about 0.03 electron. A positive imbalance makes Vzz more positive, but uneven p orbitals, which aren't counted, often outweigh it.", "The isomer shift is against Ir metal, from the density at the nucleus by a straight line that is fitted to the measured shifts of 7 sites. So few sites make the known error itself unsure, and five of them are complex ions, which we calculated in salts of our own choice.", "The remaining notes are on the crystal's structure and ground state.", "Spin–orbit coupling takes the ground state's density of states at the Fermi level from 0.84 to 0.66 per eV per atom. So large a change may come from a sharp peak, and is then unreliable."]}, "run_times": {"this_property": ["r²SCAN single point with electric field gradients (13 atoms, 864 k-points): 84 s on 4 vCPUs (Intel Xeon).", "r²SCAN single point with electric field gradients on a coarser k-mesh as a check (13 atoms, 500 k-points): 45 s on 4 vCPUs (Intel Xeon).", "r²SCAN single point (13 atoms, 500 k-points): 39 s on 4 vCPUs (Intel Xeon).", "Together these used 11 vCPU-minutes."]}}